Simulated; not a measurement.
{"formula": "Sr4Hf3O10", "space_group": "I4/mmm", "property": "orbital make-up of the electronic states", "method": {"name": "r²SCAN, with Löwdin's projections of the states", "program": "our DFT code", "known_error": "In our tests on 61 crystals, our DFT code and VASP agreed within 0.05 eV on a centre and 1 point on a share nine times in ten, but another choice of orbitals often changes a share by 10 to 60% of itself, and typically moves a centre by 0.1 eV, or by 0.3 for an early metal's d and 0.7 for a metal's p."}, "notes": ["Our DFT code projects the states on free atoms' orbitals, made orthogonal by Löwdin's method, and our own script averages over energy, so counts and shares are approximate.", "A shell's centre is the mean energy of the middle 80% of its filled states, over all its element's atoms, and its marks are the means around their 10% and 90% points. Its count includes its share of the bonds, so a formally empty shell has one too.", "What a shell has below the lowest energy that is counted, as in the 2s bands of N, O and F, is left out, so its count can be short.", "Energies are from the valence-band top, and states are counted down to −12 eV. A shell may have gaps between its marks, so its centre is a mean and needn't be a level. Weight in a distant band can pull a mark far out, and the centre too.", "The shares of the highest filled and the lowest empty state are means over any states that are degenerate with them. Those within 0.3 eV can differ, since a flatter band nearby can outweigh that state.", "The rest of the states lies in shells that aren't named, such as most elements' outer s, or in no orbital, as between the atoms. Most metals' empty p shells aren't projected on, so their neighbours' counts and shares take in part of that weight.", "The empty d shell of Sr is projected on for the shares, and not for the counts.", "The d shell of Sr is wide enough to take in part of the neighbours' states, so its weight in the filled states can be too high.", "These states are calculated without spin–orbit coupling, which would split Hf 5d.", "The remaining notes are on the crystal's structure and ground state.", "The gap in r²SCAN is typically 20 to 30% too narrow, by our tests."], "caution": "The crystal's structure or ground state is in some doubt; see the notes after the results.", "structure": {"cell": {"a": 4.112, "c": 29.123}, "sites": [["Sr", "4e", 0, 0, 0.2957], ["Sr", "4e", 0, 0, 0.4303], ["Hf", "2a", 0, 0, 0], ["Hf", "4e", 0, 0, 0.1424], ["O", "4c", 0, 0.5, 0], ["O", "4e", 0, 0, 0.0708], ["O", "4e", 0, 0, 0.2132], ["O", "8g", 0, 0.5, 0.1409]], "relaxed_in": "r²SCAN", "starting_structure": "a calculated one from the Materials Cloud three-dimensional crystals database, as copied in the data set Massive Atomic Diversity"}, "values": {"filled_shells": {"Hf 5d": {"electrons_per_atom": 1.8, "centre_eV": -2.97, "lower_mark_eV": -3.9, "upper_mark_eV": -1.6}, "O 2p": {"electrons_per_atom": 5.1, "centre_eV": -1.79, "lower_mark_eV": -3.6, "upper_mark_eV": -0.4}}, "shares_within_0.3_eV_of_the_valence_band_top_percent": {"O 2p": 96, "Sr 4d": 2, "the rest": 2}, "shares_within_0.3_eV_of_the_conduction_band_bottom_percent": {"Hf 5d": 83, "Sr 4d": 15, "O 2p": 2, "the rest": 1}, "shares_of_the_highest_filled_state_percent": {"O 2p": 99, "the rest": 1}, "shares_of_the_lowest_empty_state_percent": {"Hf 5d": 83, "Sr 4d": 16}}, "ground_state": {"method": "r²SCAN", "program": "our DFT code", "energy_above_hull_meV_per_atom": 30, "magnetic_order": "none"}, "notes_on_the_results": {"notes": ["The remaining notes are on the crystal's structure and ground state.", "Another structure of this formula, one from the Materials Project in space group Cmce, lies 20 meV per atom below the crystal."]}, "run_times": {"this_property": ["Our DFT code, r²SCAN single point with density of states, 2 runs (17 atoms, 6×6×6 k-mesh, 14×14×14 k-mesh for the density of states): 30 to 64 s each on 16 vCPUs (AMD EPYC).", "Of these, the runs added for the analysis of the shells used 17 vCPU-minutes.", "Of these, the runs added for the analysis of the band edges used 8.0 vCPU-minutes."]}}